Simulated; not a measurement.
{"formula": "CdIn4As4S", "space_group": "R3m", "property": "Pockels effect", "method": {"name": "r²SCAN perturbation theory for χ⁽²⁾, the Raman tensors and the Born charges, and r²SCAN+rVV10 finite displacements for the vibrations at Γ, in a clamped cell at 0 K and at low optical frequency", "program": "The DFT code, with our own scripts for combining those by Veithen, Gonze and Ghosez's formula", "known_error": "The error of these figures isn't known, since our tests against measurement counted no such run."}, "caution": "Some of these results are doubtful; see the notes after them.", "values": {"largest_r_pm_per_V": null, "largest_n3r_pm_per_V": null, "largest_n3r_over_the_permittivity_along_the_field_pm_per_V": null}, "structure": {"cell": {"a": 4.275, "c": 52.262}, "sites": [["Cd", "3a", 0, 0, 0], ["In", "3a", 0, 0, 0.1996], ["In", "3a", 0, 0, 0.3983], ["In", "3a", 0, 0, 0.6003], ["In", "3a", 0, 0, 0.7988], ["As", "3a", 0, 0, 0.1489], ["As", "3a", 0, 0, 0.5496], ["As", "3a", 0, 0, 0.7481], ["As", "3a", 0, 0, 0.9504], ["S", "3a", 0, 0, 0.3504]], "relaxed_in": "r²SCAN+rVV10", "starting_structure": "a calculated one from the Materials Project"}, "ground_state": {"method": "r²SCAN+rVV10", "program": "dft", "energy_above_hull_meV_per_atom": 13, "magnetic_order": "none"}, "notes_on_the_results": {"notes": ["This run failed a check, so its figures are only in these notes, as calculated, and aren't given as values. In r²SCAN+rVV10 the gap is only 0.16 eV, under our limit of 0.3 eV, below which a response of third order may be far off. In r²SCAN+rVV10 the least direct gap is only 0.16 eV, under our limit of 0.7 eV, below which a response of third order depends strongly on the gap, and may not be converged. In r²SCAN+rVV10 the least direct gap is only 0.16 eV, under our limit of 0.3 eV, below which the response to a field may not be converged.", "The electrons' response keeps r²SCAN's own gap, which is about 0.2 eV on its k-mesh, though a mesh can miss the band edges. The cell is clamped, as above its acoustic resonances, so the part that a piezoelectric strain adds is left out.", "r in pm/V, with its electrons' and its ions' parts in brackets, and x along a and z along c: r₂₂ = −11.2 (−14.9, +3.70), r₃₃ = +6.72 (+8.67, −1.96), r₁₃ = +1.18 (−0.20, +1.38), r₅₁ = +0.83 (−0.23, +1.06), and symmetry gives the rest.", "The largest coefficient for any polarisation of the light and direction of the field is 11.4 pm/V, for light polarised at θ = 86° from z and φ = 30° from x, and a field at θ = 84° from z and φ = 30° from x. The clamped permittivity along that field is 15.5.", "Of that coefficient, taken as positive, the electrons give +14.7 pm/V and the ions −3.35. The ions' largest parts come from the vibrations at 219 cm⁻¹ (−1.46 pm/V, with its kinetic energy 59% on As and 36% on In), 219 cm⁻¹ (−1.46 pm/V, with 62% on As and 38% on In) and 222 cm⁻¹ (−0.51 pm/V, with 63% on As and 37% on In).", "The electrons' refractive index n at low frequency is 3.511 for light polarised across c and 3.234 along it. A field E changes the refractive index n by −n³rE/2.", "The product n³r reaches 491 pm/V, for about the same light and field as r.", "The ratio of n³r to the clamped permittivity along the field reaches 31.8 pm/V, for about the same light and field as r.", "The remaining notes are on the crystal's structure and ground state.", "In r²SCAN+rVV10, a gap as narrow as this crystal's is often half the real one, or less."]}, "run_times": {"this_property": ["r²SCAN DFPT Raman tensors and χ⁽²⁾ with their ground state (10 atoms, 49 k-points, 1,323-point k-mesh for the density and further k-points of its own for the field's response): 31 min on 16 vCPUs (AMD EPYC).", "r²SCAN+rVV10 finite-difference Γ-point phonons with their ground state (10 atoms, 169 k-points): 2.5 min on 16 vCPUs (AMD EPYC).", "r²SCAN DFPT permittivity and Born charges with their ground state (10 atoms, 169 k-points, 1,352-point k-mesh for the density and further k-points of its own for the field's response): 3.3 min on 16 vCPUs (AMD EPYC).", "Together these used 9.9 vCPU-hours."]}}